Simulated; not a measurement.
{"material": "Ta4N5", "space_group": "I4/m (87)", "method": "Plane-wave PAW DFT in our DFT code, on a perfect, fully ordered crystal, which may really be disordered, or stable only at another pressure or temperature. The main method, r²SCAN, relaxed it at 0 K within its space group, and searched its primitive cell for a lower electronic or magnetic state. Its Fermi surface is in r²SCAN, PBEsol, LAK (the meta-GGA of Lebeda, Aschebrock and Kümmel), HSE06 and r²SCAN with spin–orbit coupling, all from that structure and any moments, with no further search. Spin–orbit coupling is left out unless it's named. The interpolated bands were cut into sheets at a row of energies, for a thermal mean at 295 K, and Chambers's formula was summed over the electrons' semiclassical orbits on them, without magnetic breakdown. Except in any section on phonons, the scattering isn't calculated. Every state is assumed to have either the same mean free path λ or the same relaxation time, whose size then cancels from the weak-field Hall coefficient.", "definitions": "The Hall tensor R is that of E = (R B) × J, and is negative for electrons. Its mean is a third of its trace. The Hall density is 1/|eR|, from that mean, and counts the carriers only for a single round pocket. ρλ is the resistivity times an equal path, and its mean is that of the mean conductivity. The Hall mobility is the size of the mean R over the mean resistivity, so in an anisotropic metal it mixes directions. It's left out where the anisotropy is extreme, or puts it above the mobility for every choice of axes. The ballistic conductance is per area of the named plane. x lies along a, y in the plane of a and b, and z at right angles to both.", "tests": "Our tests, as shares of a Hall tensor's largest component (or of 0.5e-10 m³/C, if that is more), for assumed scattering: in the main method, finer meshes and sheets moved about 4,000 metals' tensors at 0 K by a median 0.3%, about one in 100 by over 10%, and the worst by 56%. Our own sum over the triangles stands in for the orbits where the usual sheets failed, where ρλ differs over tenfold between directions, or where the tensors at 0 and 295 K lie very far apart. In PBEsol, VASP with BoltzTraP2 repeated 131 cells of up to 8 atoms within a median 2.5% for equal paths and 5% for equal times, though a tenth were over about 20% off, and the worst 73%. The finer settings moved the mean transverse magnetoresistance at 100 T nm by a median 0.3% of itself and up to 20%, where it's over 0.001%. HSE06's k-mesh is twice as coarse as the others', and neither it nor the phonons' meshes were tested.", "lab_check": "Our Hall coefficients missed their lab check, which was fixed beforehand for equal paths. In 15 nonmagnetic compounds at room temperature, two of them silicides and none an aluminide, the main method's differed from the measured ones by a median 59%, with one sign wrong, and 5 of 14 elements' signs were wrong too. For equal times the compounds' differed by 57%, with no sign wrong. With the phonons' own scattering they differed by 39%, with no sign wrong, in the 14 that gave a value. Most of the measurements are of films or were read off figures, and three doubtful ones were left out. Other studies of three of our worst misses, which we looked for only afterwards, differ from those used by up to tenfold and lie nearer to ours, so these figures may overstate our errors up to twofold.", "series": ["The N–Ta system: Hall coefficients"], "doubts": ["Some of these results are doubtful; see the notes after them."], "with_the_phonons'_scattering": "Its phonons weren't calculated, so its stability is unchecked too.", "Hall_coefficient_at_295_K_for_assumed_scattering_1e-10_m3_C": {"r²SCAN": {"equal_mean_free_paths": {"field along a": -2.36, "field along c": -13.9, "mean": -6.21}, "equal_relaxation_times": {"field along a": -1.34, "field along c": -8.09, "mean": -3.59}}, "PBEsol": {"equal_mean_free_paths": {"field along a": -2.26, "field along c": -11.8, "mean": -5.44}, "equal_relaxation_times": {"field along a": -1.44, "field along c": -7.03, "mean": -3.3}}, "LAK": {"equal_mean_free_paths": {"field along a": -2.39, "field along c": -14.9, "mean": -6.55}, "equal_relaxation_times": {"field along a": -1.3, "field along c": -8.51, "mean": -3.7}}, "HSE06": {"equal_mean_free_paths": {"field along a": -2.46, "field along c": -17.1, "mean": -7.33}, "equal_relaxation_times": {"field along a": -1.27, "field along c": -9.81, "mean": -4.12}}, "r²SCAN with spin–orbit coupling": {"equal_mean_free_paths": {"field along a": -2.39, "field along c": -14.0, "mean": -6.25}, "equal_relaxation_times": {"field along a": -1.38, "field along c": -7.6, "mean": -3.46}}}, "its_mean_for_equal_paths": {"sign": "All 5 methods with a value have it negative, though they share that assumption.", "range_across_methods_1e-10_m3_C": 1.89, "as_percent_of_their_mean_size": 30.0}, "from_that_mean": {"r²SCAN": {"sign": "as of electrons", "Hall_density_1e22_per_cm3": 1.0, "Hall_density_per_atom": 0.112}, "PBEsol": {"sign": "as of electrons", "Hall_density_1e22_per_cm3": 1.15, "Hall_density_per_atom": 0.128}, "LAK": {"sign": "as of electrons", "Hall_density_1e22_per_cm3": 0.953, "Hall_density_per_atom": 0.106}, "HSE06": {"sign": "as of electrons", "Hall_density_1e22_per_cm3": 0.851, "Hall_density_per_atom": 0.095}, "r²SCAN with spin–orbit coupling": {"sign": "as of electrons", "Hall_density_1e22_per_cm3": 0.999, "Hall_density_per_atom": 0.112}}, "by_band_in_r²SCAN_for_equal_paths": {"about": "The bands near the Fermi level, upwards in energy, but for those with next to no part. Two that a screw axis sticks together on a face of the zone count as one.", "bands": [{"percent_of_the_conductivity": 35.2, "part_of_the_mean_Hall_coefficient_1e-10_m3_C": 0.082}, {"percent_of_the_conductivity": 35.4, "part_of_the_mean_Hall_coefficient_1e-10_m3_C": -0.069}, {"percent_of_the_conductivity": 22.1, "part_of_the_mean_Hall_coefficient_1e-10_m3_C": -3.18}, {"percent_of_the_conductivity": 7.3, "part_of_the_mean_Hall_coefficient_1e-10_m3_C": -3.04}]}, "magnetoresistance": {"about": "The rise of the resistivity in a field, in % and to no finer than 0.001, for equal paths. It depends only on the field times the path. A mean is over fields and currents along x, y and z. These values have no lab check.", "transverse_mean": {"r²SCAN": {"100 T nm": 0.75, "1000 T nm": 28.0}, "PBEsol": {"100 T nm": 0.72, "1000 T nm": 27.0}, "LAK": {"100 T nm": 0.77, "1000 T nm": 29.0}, "HSE06": {"100 T nm": 0.79, "1000 T nm": 30.0}, "r²SCAN with spin–orbit coupling": {"100 T nm": 0.7, "1000 T nm": 28.0}}, "longitudinal_mean": {"r²SCAN": {"100 T nm": 0.15, "1000 T nm": 4.4}, "PBEsol": {"100 T nm": 0.15, "1000 T nm": 4.5}, "LAK": {"100 T nm": 0.15, "1000 T nm": 4.3}, "HSE06": {"100 T nm": 0.15, "1000 T nm": 4.4}, "r²SCAN with spin–orbit coupling": {"100 T nm": 0.11, "1000 T nm": 4.0}}, "in_r²SCAN_at_100_T_nm": {"field along x": {"current along x": 0.22, "current along y": 0.92, "current along z": 0.03}, "field along y": {"current along x": 0.92, "current along y": 0.22, "current along z": 0.03}, "field along z": {"current along x": 1.3, "current along y": 1.3, "current along z": 0.006}}}, "Fermi_surface": {"r²SCAN": {"rho_lambda_1e-16_ohm_m2": {"along a": 37.9, "along c": 7.17, "mean": 15.6}, "mean_speed_1e5_m_s": 9.08, "ballistic_conductance_1e15_S_m2": {"(001)": 0.749, "(100)": 0.244, "(110)": 0.254, "(101)": 0.681, "(111)": 0.63}}, "PBEsol": {"rho_lambda_1e-16_ohm_m2": {"along a": 34.4, "along c": 7.13, "mean": 15.1}, "mean_speed_1e5_m_s": 8.78, "ballistic_conductance_1e15_S_m2": {"(001)": 0.76, "(100)": 0.265, "(110)": 0.276, "(101)": 0.694, "(111)": 0.644}}, "LAK": {"rho_lambda_1e-16_ohm_m2": {"along a": 39.4, "along c": 7.2, "mean": 15.8}, "mean_speed_1e5_m_s": 9.23, "ballistic_conductance_1e15_S_m2": {"(001)": 0.744, "(100)": 0.237, "(110)": 0.246, "(101)": 0.675, "(111)": 0.624}}, "HSE06": {"rho_lambda_1e-16_ohm_m2": {"along a": 42.8, "along c": 7.24, "mean": 16.2}, "mean_speed_1e5_m_s": 10.5, "ballistic_conductance_1e15_S_m2": {"(001)": 0.736, "(100)": 0.222, "(110)": 0.23, "(101)": 0.665, "(111)": 0.612}}, "r²SCAN with spin–orbit coupling": {"rho_lambda_1e-16_ohm_m2": {"along a": 38.4, "along c": 7.16, "mean": 15.7}, "mean_speed_1e5_m_s": 8.99, "ballistic_conductance_1e15_S_m2": {"(001)": 0.749, "(100)": 0.242, "(110)": 0.25, "(101)": 0.68, "(111)": 0.629}}}, "at_0_K": {"Hall_coefficient_1e-10_m3_C": {"r²SCAN": {"equal_mean_free_paths": {"field along a": -2.36, "field along c": -14.0, "mean": -6.22}, "equal_relaxation_times": {"field along a": -1.34, "field along c": -8.15, "mean": -3.61}}}, "largest_change_of_a_component_with_finer_meshes_and_sheets_in_r²SCAN": {"equal_mean_free_paths": {"1e-10_m3_C": 0.025, "percent_of_the_largest_component": 0.2}, "equal_relaxation_times": {"1e-10_m3_C": 0.021, "percent_of_the_largest_component": 0.3}}}, "copper_calculated_likewise": {"Hall_coefficient_at_295_K_1e-10_m3_C": {"with_the_phonons'_scattering": {"r²SCAN": -0.399, "PBEsol": -0.389, "RPBE": -0.477}, "equal_mean_free_paths": {"r²SCAN": -0.357, "PBEsol": -0.358, "LAK": -0.35, "HSE06": -0.375}, "equal_relaxation_times": {"r²SCAN": -0.452, "PBEsol": -0.453, "LAK": -0.444, "HSE06": -0.472}}, "transverse_magnetoresistance_at_100_T_nm_percent": {"r²SCAN": 0.027, "PBEsol": 0.027, "LAK": 0.027, "HSE06": 0.028}}, "structure_in_r²SCAN": {"conventional_cell": {"lengths_A": [6.8635, 6.8635, 4.2666], "angles_deg": [90.0, 90.0, 90.0]}, "primitive_vectors_A": [[-3.4318, 3.4318, 2.1333], [3.4318, -3.4318, 2.1333], [3.4318, 3.4318, -2.1333]], "fractional_sites": [["Ta", 0.283, 0.1054, 0.3884], ["Ta", 0.717, 0.8946, 0.6116], ["Ta", 0.1054, 0.717, 0.8225], ["Ta", 0.8946, 0.283, 0.1775], ["N", 0.0, 0.0, 0.0], ["N", 0.5917, 0.1914, 0.783], ["N", 0.4083, 0.8086, 0.217], ["N", 0.1914, 0.4083, 0.5997], ["N", 0.8086, 0.5917, 0.4003]]}, "notes_on_the_results": {"doubts": ["In HSE06 the program warned of a possible lower state, with a gap or unpaired spins, though true metals can get that warning too. None was searched for.", "In r²SCAN its ρλ differs 5.3-fold between directions, so a polycrystal's Hall coefficient can lie far from this mean."]}, "run_times": ["relaxation of the crystal in our DFT code, with no result as it ran out of memory: 682 s on 32 vCPUs (Intel Xeon).", "r²SCAN relaxation of the crystal, with a search for lower electronic states, in our DFT code (9 atoms): 82 s on one H100.", "r²SCAN Fermi sheets at 295 K, with their orbits in a magnetic field, in our DFT code (9 atoms): 67 s on 16 vCPUs (AMD EPYC).", "r²SCAN Fermi sheets at 0 K, with their orbits in a magnetic field, in our DFT code, 2 runs (9 atoms): 82 to 83 s each on 16 vCPUs (AMD EPYC, Intel Xeon).", "PBEsol Fermi sheets at 295 K, with their orbits in a magnetic field, in our DFT code (9 atoms): 68 s on 16 vCPUs (Intel Xeon).", "LAK Fermi sheets at 295 K, with their orbits in a magnetic field, in our DFT code (9 atoms): 136 s on 16 vCPUs (AMD EPYC 9755).", "HSE06 Fermi sheets at 295 K, with their orbits in a magnetic field, in our DFT code (9 atoms): 271 s on 16 vCPUs (AMD EPYC).", "r²SCAN with spin–orbit coupling Fermi sheets at 295 K, with their orbits in a magnetic field, in our DFT code (9 atoms): 333 s on 16 vCPUs (Intel Xeon)."]}